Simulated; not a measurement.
{"formula": "Y3Co", "space_group": "Pnma", "property": "magnetic ordering temperature, exchange couplings and magnons", "method": {"name": "r²SCAN linear response, with a classical Monte Carlo", "program": "The DFT code and UppASD 6.0.2"}, "notes": ["The spins are turned slightly, with all the electrons free to relax, and the energy is mapped on E = −Σ J e·e over pairs of unit vectors, so a positive J favours parallel spins.", "The response is on a k-mesh of 256 points, with 172 empty bands and a smearing of 0.1 eV.", "The Curie–Weiss temperature is much rougher than an ordering temperature, and can have the wrong sign where couplings compete.", "A coupling's neighbours are the number of such pairs that an atom of its first site has, on average.", "The remaining notes are on the crystal's structure and ground state.", "r²SCAN puts the magnetic metals Cr, Fe and Co too low in energy beside many of their compounds, so one that has been made can seem unstable, most of all where that element is among its competing phases.", "r²SCAN can give a metal moments that are too large, or that the real one lacks, and can choose the wrong order."], "caution": "Some of these results are doubtful; see the notes after them.", "values": {"neel_temperature_K": 141, "mean_field_temperature_K": 187, "curie_weiss_temperature_K": -135, "model_keeps_the_order": true, "magnon_bandwidth_meV": 115, "fastest_magnon_speed_km_per_s": 52, "slowest_magnon_speed_km_per_s": 35, "mean_spins_within_spheres_μB": {"Co": 0.99}, "chief_couplings": [{"pair": "Co–Co", "distance_Å": 4.37, "neighbours": 2, "spins": "opposed", "J_meV": -9.7}, {"pair": "Co–Co", "distance_Å": 5.04, "neighbours": 2, "spins": "opposed", "J_meV": -2.0}, {"pair": "Co–Co", "distance_Å": 5.1, "neighbours": 2, "spins": "opposed", "J_meV": -6.8}, {"pair": "Co–Co", "distance_Å": 6.04, "neighbours": 4, "spins": "parallel", "J_meV": 1.1}, {"pair": "Co–Co", "distance_Å": 6.35, "neighbours": 2, "spins": "parallel", "J_meV": 2.4}, {"pair": "Co–Co", "distance_Å": 6.99, "neighbours": 2, "spins": "parallel", "J_meV": -1.4}]}, "structure": {"cell": {"a": 6.985, "b": 9.527, "c": 6.349}, "sites": [["Y", "4c", 0.0446, 0.25, 0.1392], ["Y", "8d", 0.1747, 0.0687, 0.6785], ["Co", "4c", 0.3882, 0.25, 0.957]], "relaxed_in": "r²SCAN", "starting_structure": "a calculated one from the Materials Project"}, "ground_state": {"method": "r²SCAN", "program": "dft", "energy_above_hull_meV_per_atom": 28, "magnetic_order": "antiferromagnetic"}, "notes_on_the_results": {"notes": ["With all its spins parallel, the crystal lies 19 meV per spin above this order in r²SCAN, which is far less than in the model. So its spins don't follow the model, and none of these values can be relied on.", "In this calculation it is a metal.", "All of one atom's couplings add up to: Co +48.3 meV. In such a sum each counts as positive where it favours this order. The model fades them out between 7 and 14 Å, and each sum is of the faded ones, though the chief couplings are given whole. In the model, parallel spins lie 42 meV per spin above this order, with the structure held.", "In the model this order is stable against every small turn, so no spiral, canting or other order lies lower.", "Moments this small change their size as they turn, which the model leaves out, so the temperatures may be wrong by a factor of two or more.", "The magnons are from linear spin-wave theory without anisotropy. The higher magnons would be broadened by the electrons' spin flips.", "The remaining notes are on the crystal's structure and ground state.", "Another structure of this formula, one from the Materials Project in space group P2_12_12_1, lies 8 meV per atom below the crystal."]}, "run_times": {"this_property": ["r²SCAN single point (16 atoms, 36 k-points, spin-polarised, light settings): 1.8 min on 4 vCPUs (AMD EPYC).", "r²SCAN single point with exchange couplings (16 atoms, 256 k-points, spin-polarised): 57 min on 16 vCPUs (AMD EPYC).", "UppASD, classical Heisenberg Monte Carlo temperature scan with the model's ground state and spin waves (4 spins and 212 couplings per cell, supercells of some thousands of spins): 24 s on 16 vCPUs (AMD EPYC).", "Together these used 15 vCPU-hours."]}}